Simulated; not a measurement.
{"step": "CH2CCCHCHCH* → CH2CCCHCHC* + H*", "face": "Rh(211)", "about": "Part of a network of reactions for the thermal atomic layer deposition of Rh on itself. The slab was cut from the crystal at rev-vdW-DF2's lattice (a = 3.811 Å), and is 8.4 Å thick, with its lowest 50% of atoms held. It has (111) terraces three atoms wide, between (100) steps. In rev-vdW-DF2's tests of this slab with Cl, CO and an adatom, a finer k-mesh than the energies' moved an energy of adsorption by up to 0.02 eV (1.3%), a wider cell (where the site was the same) by 0.006 eV (0.4%), and more held layers by 0.03 eV (1.7%), where the percentages are of those energies' mean size. The clean slab has no moment in rev-vdW-DF2, but r²SCAN+rVV10 has a magnetic state that is 2 meV an atom lower, which isn't used.", "method": "Plane-wave PAW DFT in our DFT code. rev-vdW-DF2 made the structures and vibrations, from starts that learned potentials proposed, and r²SCAN+rVV10, optB88-vdW and RPBE are single points on those structures. optB88-vdW is close kin to rev-vdW-DF2, so their agreement shows little, and RPBE has no dispersion, so it binds large fragments too weakly. A star marks what is adsorbed. Each fragment is alone in its cell on a clean face, where a film that grows is crowded and rough. Energies are electronic, with no zero-point energy unless they say so. The slab is Rh72, with its lowest 36 atoms held, in a cell of 1.07 nm² by 25 Å, with a dipole correction. Its k-mesh is 2×2 shifted for structures and 3×3 for energies, which are extrapolated from a Gaussian smearing of 0.2 eV. Each energy had a search for lower electronic states. rev-vdW-DF2's also tested for a magnet, and the other methods have spin only where it found one. Wavenumbers are with the slab held still, so by the reduced mass the stretch of a bond to one of its atoms is too low, by up to about half where that atom is much the lighter. Reactants and products are each at their lowest found, and apart, from runs that aren't among those timed here. Atoms count as bonded within 1.22 times the sum of their covalent radii plus 0.1 Å, and hollows of different stacking aren't told apart.", "search": "The learned potential PET-MAD began 18 scans and 40 guesses with the bonds half made, and refined the lowest, which it also tried at 24 other places. Another learned potential climbed from 32 copies of the lowest tops. DFT tried 3 of the lowest paths, and a lower one may exist. Moves between sites and conformers are taken to be faster than the step. One calculator jumped between all these structures, which is the likely cause of any warning on its trajectory's energy.", "known_errors": ["Against 15 barriers of small molecules on Ru, Rh, Ir and NiAl, derived from measurements (three are those of functionals that match molecular beams, one of them RPBE), the mean absolute error was 0.41 eV (46% of the mean size) in rev-vdW-DF2, 0.50 (55%) in r²SCAN+rVV10, 0.35 (39%) in optB88-vdW and 0.16 (18%) in RPBE. On average rev-vdW-DF2 put the 7 from the gas 0.56 eV (77%) too low, the 5 splittings on the surface 0.29 eV (31%) too low and the 3 recombinations 0.28 eV (22%) too high. In rev-vdW-DF2, 29 differences between them of over 0.2 eV (0.87 on average) were 58% off, and 86% had the right sign. So rev-vdW-DF2 missed our pass mark (0.2 eV and 25%, with differences under 50% off and 85% right in sign). RPBE met it. Trends between faces are barely tested. No measured case had a halogen, a precursor or a large ligand, or was on Mo or a silicide.", "A random 162 steps were searched again on PET-MAD alone, about three times as hard and from another seed. In rev-vdW-DF2 its top was over 0.1 eV lower (about 14% of a typical barrier) in 24, and that much higher in 11. Only 10 of the lower ones were converged saddles that lead to the products, and those were at most 0.5 eV lower.", "As a test of the program alone, VASP made r²SCAN+rVV10 single points on the same structures for 1099 steps of smaller fragments without spin. Its barriers differed from our DFT code's by a mean 0.004 eV (0.6% of their mean size), and by at most 0.03."], "outcome": "The top is a saddle that was converged on DFT's forces, with a negative curvature along its mode. DFT relaxations from its two sides gave the structures before and after it. Those could stop at 0.05 eV/Å, so either may be a shelf and no true minimum.", "top_above_the_reactants_eV": {"rev-vdW-DF2": 0.5, "r²SCAN+rVV10": 0.52, "optB88-vdW": 0.56, "RPBE": 0.56, "range": "0.06 eV, 11% of their mean size (0.06 eV without RPBE)"}, "reaction_energy_eV": {"rev-vdW-DF2": -0.32, "r²SCAN+rVV10": -0.4, "optB88-vdW": -0.25, "RPBE": -0.3, "range": "0.15 eV, 47% of their mean size (0.15 eV without RPBE)", "signs": "agree"}, "rates": {"about": "By transition-state theory, at kT/h over the highest in free energy of the top and the two sides, with no tunnelling, diffusion or count of equivalent paths. Where two fragments meet, a constant is per site, and is to be multiplied by both coverages. The adsorbate's atoms vibrate harmonically on a rigid slab, with imaginary modes and those under 50 cm⁻¹ raised to that, which understates the entropy of what is loosely bound.", "°C": [200, 300, 400], "forward": {"rev-vdW-DF2_zero_point_change_to_the_top_eV": -0.15, "rev-vdW-DF2_prefactor_over_the_top_at_300_°C_per_s": "1.3e+13", "log10_rate_constant_per_s": {"rev-vdW-DF2": [9.2, 10.0, 10.5], "r²SCAN+rVV10": [9.1, 9.9, 10.4], "optB88-vdW": [8.7, 9.5, 10.1], "RPBE": [8.6, 9.5, 10.1], "range": [0.6, 0.5, 0.4], "range_without_RPBE": [0.5, 0.5, 0.4]}}, "backward": {"rev-vdW-DF2_zero_point_change_to_the_top_eV": -0.05, "rev-vdW-DF2_prefactor_over_the_top_at_300_°C_per_s": "1.3e+13", "log10_rate_constant_per_s": {"rev-vdW-DF2": [4.8, 6.3, 7.4], "r²SCAN+rVV10": [3.8, 5.5, 6.7], "optB88-vdW": [5.0, 6.5, 7.5], "RPBE": [4.4, 6.0, 7.1], "range": [1.2, 1.0, 0.8], "range_without_RPBE": [1.2, 1.0, 0.8]}}}, "in_rev-vdW-DF2": {"apart": {"CH2CCCHCHCH*": "C to 2 Rh (×3); C to 1 Rh (×3)", "CH2CCCHCHC*": "C to 3 Rh; C to 1 Rh (×3); C to 2 Rh (×2)", "H*": "H to 2 Rh"}, "along_the_path": {"before": {"eV_against_the_top_on_the_structures_mesh": -0.29, "parting_C1–H2_Å": 1.13, "bonded": "C to 2 Rh (×3); C to 1 Rh (×3)"}, "top": {"eV_against_the_top_on_the_structures_mesh": 0.0, "parting_C1–H2_Å": 1.55, "bonded": "C to 3 Rh; H to 1 Rh; C to 1 Rh (×3); C to 2 Rh (×2)"}, "after": {"eV_against_the_top_on_the_structures_mesh": -0.58, "parting_C1–H2_Å": 3.36, "bonded": "C to 3 Rh; H to 3 Rh; C to 1 Rh (×3); C to 2 Rh (×2)"}}, "at_the_top": {"bonds_to_the_slab_Å": {"C1–Rh(s)": [2.0, 2.01, 2.1], "H2–Rh(s)": [1.63], "C3–Rh(s)": [2.26], "C5–Rh(s)": [2.28], "C7–Rh(s)": [2.01, 2.05], "C8–Rh(s)": [2.09, 2.24], "C9–Rh(s)": [2.19]}, "own_bonds_Å": {"C1–C3": 1.48, "C3–C5": 1.47, "C5–C7": 1.43, "C7–C8": 1.43, "C8–C9": 1.43}, "bader_charge_e": -0.72, "bader_charges_e": {"C1": -0.3, "C3": -0.07, "C5": -0.06, "C7": -0.2, "C8": -0.18, "C9": -0.09}, "work_function_eV": {"clean": 5.15, "with_it": 4.57}, "d_band_centre_of_the_bonded_atoms_when_clean_eV": -1.8, "largest_move_of_a_slab_atom_Å": 0.22, "wavenumbers_cm-1": "766i 165 209 255 274 318 341 366 386 395 452 474 512 627 653 688 747 807 873 888 968 1029 1084 1162 1244 1281 1389 1417 1855 2968 2987 3014 3049", "structure_Å": "C1 0.00 0.00 0.28; H2 -0.61 1.26 0.97; C3 -0.42 -1.08 1.19; H4 -1.01 -0.79 2.07; C5 0.43 -2.26 1.40; H6 0.44 -2.66 2.43; C7 1.45 -2.70 0.49; C8 2.82 -3.10 0.52; C9 3.80 -2.51 1.38; H10 4.73 -3.05 1.59; H11 3.46 -1.85 2.18; Rh(s) -0.72 -0.60 -1.50; Rh(s) -0.39 1.90 -0.52; Rh(s) 1.77 0.28 -0.62; Rh(s) -2.01 -2.23 0.07; Rh(s) -0.04 -4.05 0.06; Rh(s) 1.41 -2.25 -1.46; Rh(s) 3.47 -3.99 -1.26; Rh(s) 3.89 -1.43 -0.53"}}, "run_times": ["a search for a fragment's poses with the learned potential PET-MAD (83 atoms): 791 s on 16 vCPUs (AMD EPYC).", "a search for a step's saddles with the learned potential PET-MAD (83 atoms): 440 s on 16 vCPUs (Intel Xeon).", "rev-vdW-DF2 search for a saddle and its ends in our DFT code, with the learned potential PET-MAD choosing the steps (83 atoms): 1,048 s on 16 vCPUs (AMD EPYC).", "rev-vdW-DF2 relaxation of a slab in our DFT code (72 atoms): 34 s on 16 vCPUs (AMD EPYC).", "rev-vdW-DF2 single point on a slab in our DFT code, with a search for lower electronic states, 3 runs (72 to 83 atoms): 25 to 379 s each on 16 vCPUs (AMD EPYC, Intel Xeon).", "r²SCAN+rVV10 single point on a slab in our DFT code, with a search for lower electronic states, 2 runs (72 to 83 atoms): 122 to 195 s each on 16 vCPUs (AMD EPYC).", "optB88-vdW single point on a slab in our DFT code, with a search for lower electronic states, 2 runs (72 to 83 atoms): 38 to 52 s each on 16 vCPUs (AMD EPYC).", "RPBE single point on a slab in our DFT code, with a search for lower electronic states, 2 runs (72 to 83 atoms): 29 to 46 s each on 16 vCPUs (AMD EPYC).", "searches for saddles and their ends with a learned potential, and not DFT (83 atoms): 27 s on one shared H100.", "rev-vdW-DF2 force constants of an adsorbate by finite differences in our DFT code, 2 runs (83 atoms): 509 to 1,820 s each on 16 vCPUs (AMD EPYC, Intel Xeon)."]}